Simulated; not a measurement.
{"formula": "Ca2Ga3Al2", "space_group": "C2/m", "property": "electric field gradients and quadrupole couplings", "method": {"name": "r²SCAN", "program": "dft", "known_error": "In our tests on 74 crystals, 83 quadrupole couplings of various elements lay typically 10% from the measured ones, and within 25% four times in five, though small ones can be far off."}, "notes": ["The gradients are for atoms at rest. Vzz is the tensor's principal value of largest size. A coupling is the size of eQVzz/h, for the isotope's tabulated quadrupole moment Q (Stone, IAEA, INDC(NDS)-0833, 2021). A site's number counts its element's sites in the structure's order."], "caution": "Some of these results are doubtful; see the notes after them.", "structure": {"cell": {"a": 11.32, "b": 4.267, "c": 6.765, "beta": 116.04}, "sites": [["Ca", "4i", 0.3576, 0, 0.2197], ["Ga", "2a", 0, 0, 0], ["Ga", "4i", 0.0867, 0, 0.4271], ["Al", "4i", 0.3396, 0, 0.7165]], "relaxed_in": "r²SCAN", "starting_structure": "a calculated one from the Alexandria database"}, "values": {"sites": {"Ca": {"Vzz_1e21_V_per_m2": 0.59, "asymmetry": 0.17, "isotope": "43Ca", "quadrupole_coupling_size_MHz": 0.577, "highest_NQR_line_MHz": 0.123}, "Ga1": {"Vzz_1e21_V_per_m2": -4.83, "asymmetry": 0.02, "isotope": "69Ga", "quadrupole_coupling_size_MHz": 20.0, "highest_NQR_line_MHz": 9.98}, "Ga2": {"Vzz_1e21_V_per_m2": 4.07, "asymmetry": 0.75, "isotope": "69Ga", "quadrupole_coupling_size_MHz": 16.8, "highest_NQR_line_MHz": 9.17}, "Al": {"Vzz_1e21_V_per_m2": -2.13, "asymmetry": 0.5, "Vzz_axis": "at 55° to its shortest bond (to Ga)", "isotope": "27Al", "quadrupole_coupling_size_MHz": 7.55, "highest_NQR_line_MHz": 2.17}}}, "ground_state": {"method": "r²SCAN", "program": "dft", "energy_above_hull_meV_per_atom": 83, "magnetic_order": "none"}, "notes_on_the_results": {"notes": ["By Löwdin's projections, Al's p orbital along the axis of Vzz holds 0.85 electrons, and the two across it 0.63 each on average. These counts move charge from anions to cations, so they compare only between sites with like neighbours, and to about 0.03 electron. In our tests such counts followed large changes of a gradient, but not always those of about 10%.", "At Ca, Ga1 and Ga2, a coarser mesh of k-points may change the gradient by up to a quarter, or by 0.04 × 10²¹ V/m² where it is small."]}, "run_times": {"this_property": ["r²SCAN single point with electric field gradients, 2 runs (7 atoms): 8 s (1,350 k-points) and 21 s (2,800 k-points) on 16 vCPUs (AMD EPYC).", "r²SCAN single point (7 atoms, 576 k-points): 25 s on 4 vCPUs (AMD EPYC).", "Together these used 9.4 vCPU-minutes."]}}